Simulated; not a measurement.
{"material": "amorphous Hf₀.₉Nb₀.₁O₂.₀₅ on 4H-SiC", "family": "amorphous insulators on GaN and silicon carbide", "design": {"channel": "4H-SiC", "host": "Hf", "guest": "Nb", "share": 0.1, "nitrogen": 0}, "what": "one periodic stack of amorphous Hf₀.₉Nb₀.₁O₂.₀₅ and 4H-SiC(0001), with two interfaces", "formula": "Hf32Nb4C120H24O86Si120", "method": "Quenched from the melt with the learned potential PET-MAD, and partly relaxed in r²SCAN with the channel's inner planes held. The barriers use this stack's line-up, HSE06 edges for the channel, and dielectric-dependent PBE0 edges for the vibrating glass. The channel is two mirrored halves, whose backs are capped with hydrogen and face each other across a gap.", "check_against_measurements": {"summary": "Barriers for holes were compared with 18 photoemission values from three groups, mostly of simple oxides on GaN. A change of insulator within one group's values was 0.63 eV off, against 1.03 eV for predicting no change, but among the metal oxides alone it was hardly better than predicting no change. Barriers for electrons failed the same check (1.6 eV off, no better than no change), and oxynitrides, the interface's own dipole and the other properties are unchecked.", "properties": {"barrier for holes": {"bar": "missed, with an error in a change of 0.63 eV, where 0.5 was allowed and predicting no change gives 1.03", "least_change_taken_as_resolved": "0.65 eV"}}, "failed": {"barrier for electrons": "an error in a change of 1.63 eV, against a bar of 0.50 and 1.60 for predicting no change"}}, "known_limit": "Against 12 measured cases on GaN and SiC, ten of this method's conduction edges were within about 0.8 eV, as often high as low. MgO's was about 3 eV too low, and that of an oxide of Al and Ti 1.5 eV too high. So a change in the barrier for electrons between insulators was no better than predicting none.", "caveats": ["By our own rule, a cell is partly crystallised if its cations' strongest Bragg peak is over half a perfect crystal's. Glassy ones have 0.15 to 0.4 of it, and some lie between.", "The hybrid's gaps of these glasses can miss those of real films by about 2 eV either way. Silica's is 9.9 eV against a measured 8.9 (Afanas'ev and Stesmans, 2000), and MgO's barriers on GaN are 2.3 eV for holes and 0.1 for electrons, against a measured 1.2 and 2.8 (Supardan and colleagues, 2019)."], "against_photoemission": "This very pair wasn't compared. In the check's HfO₂ on 4H-SiC, the insulator's conduction edge over the channel's valence edge is 0.23 eV above one group's measured value, and the barrier for holes is 0.57 eV above one group's measured value. This design may miss by another amount.", "quench_ps": 13.8, "partly_crystallised": false, "strongest_bragg_peak_of_the_cations": 0.334, "barriers_ev": {"electrons": 0.78, "holes": 1.965}, "r2scan_gap_at_one_k_point_ev": 2.504, "largest_force_left_ev_angstrom": 0.095, "structure_from_learned_potential": {"lattice_angstrom": [[9.228, 5.328, 0.0], [-9.228, 5.328, 0.0], [0.0, 0.0, 46.219]], "sites_fractional": [["Si", 0.0009, 0.5078, 0.5936], ["Si", 0.1692, 0.8381, 0.5936], ["Si", 0.0047, 0.0042, 0.5943], ["Si", 0.1666, 0.3322, 0.5924], ["Si", 0.3324, 0.6726, 0.5919], ["Si", 0.3369, 0.1739, 0.5927], ["Si", 0.5062, 0.511, 0.5935], ["Si", 0.6718, 0.8425, 0.5928], ["Si", 0.5011, 0.0079, 0.5937], ["Si", 0.6684, 0.3361, 0.5928], ["Si", 0.8313, 0.6684, 0.594], ["Si", 0.8351, 0.1703, 0.591], ["C", 0.1666, 0.6708, 0.5788], ["C", 0.3345, 0.0055, 0.5794], ["C", 0.1686, 0.1689, 0.5789], ["C", 0.3349, 0.5035, 0.5801], ["C", 0.502, 0.8395, 0.5802], ["C", 0.5035, 0.3413, 0.5799], ["C", 0.6696, 0.6737, 0.5793], ["C", 0.8385, 0.0046, 0.579], ["C", 0.6677, 0.1705, 0.5787], ["C", 0.8335, 0.5037, 0.5796], ["C", 0.9994, 0.8346, 0.5807], ["C", 0.0031, 0.34, 0.5799], ["Si", 0.1663, 0.6672, 0.5383], ["Si", 0.3334, 0.0008, 0.5387], ["Si", 0.1667, 0.1665, 0.5384], ["Si", 0.3337, 0.5003, 0.5387], ["Si", 0.5003, 0.8347, 0.5388], ["Si", 0.5006, 0.3349, 0.5387], ["Si", 0.6673, 0.6677, 0.5385], ["Si", 0.8344, 0.0003, 0.5384], ["Si", 0.6663, 0.1671, 0.5383], ["Si", 0.8334, 0.5008, 0.5387], ["Si", 0.9996, 0.8333, 0.5392], ["Si", 0.0008, 0.335, 0.5386], ["C", 0.1667, 0.5, 0.5249], ["C", 0.3333, 0.8333, 0.5249], ["C", 0.1667, 1.0, 0.5249], ["C", 0.3333, 0.3333, 0.5249], ["C", 0.5, 0.6667, 0.5249], ["C", 0.5, 0.1667, 0.5249], ["C", 0.6667, 0.5, 0.5249], ["C", 0.8333, 0.8333, 0.5249], ["C", 0.6667, 1.0, 0.5249], ["C", 0.8333, 0.3333, 0.5249], ["C", 0.0, 0.6667, 0.5249], ["C", 0.0, 0.1667, 0.5249], ["Si", 0.1667, 0.5, 0.484], ["Si", 0.3333, 0.8333, 0.484], ["Si", 0.1667, 1.0, 0.484], ["Si", 0.3333, 0.3333, 0.484], ["Si", 0.5, 0.6667, 0.484], ["Si", 0.5, 0.1667, 0.484], ["Si", 0.6667, 0.5, 0.484], ["Si", 0.8333, 0.8333, 0.484], ["Si", 0.6667, 1.0, 0.484], ["Si", 0.8333, 0.3333, 0.484], ["Si", 0.0, 0.6667, 0.484], ["Si", 0.0, 0.1667, 0.484], ["C", 0.1667, 0.6667, 0.4703], ["C", 0.3333, 0.0, 0.4703], ["C", 0.1667, 0.1667, 0.4703], ["C", 0.3333, 0.5, 0.4703], ["C", 0.5, 0.8333, 0.4703], ["C", 0.5, 0.3333, 0.4703], ["C", 0.6667, 0.6667, 0.4703], ["C", 0.8333, 0.0, 0.4703], ["C", 0.6667, 0.1667, 0.4703], ["C", 0.8333, 0.5, 0.4703], ["C", 0.0, 0.8333, 0.4703], ["C", 0.0, 0.3333, 0.4703], ["Si", 0.1667, 0.6667, 0.4295], ["Si", 0.3333, 0.0, 0.4295], ["Si", 0.1667, 0.1667, 0.4295], ["Si", 0.3333, 0.5, 0.4295], ["Si", 0.5, 0.8333, 0.4295], ["Si", 0.5, 0.3333, 0.4295], ["Si", 0.6667, 0.6667, 0.4295], ["Si", 0.8333, 0.0, 0.4295], ["Si", 0.6667, 0.1667, 0.4295], ["Si", 0.8333, 0.5, 0.4295], ["Si", 0.0, 0.8333, 0.4295], ["Si", 0.0, 0.3333, 0.4295], ["C", 1.0, 0.5, 0.416], ["C", 0.1667, 0.8333, 0.416], ["C", 0.0, 0.0, 0.416], ["C", 0.1667, 0.3333, 0.416], ["C", 0.3333, 0.6667, 0.416], ["C", 0.3333, 0.1667, 0.416], ["C", 0.5, 0.5, 0.416], ["C", 0.6667, 0.8333, 0.416], ["C", 0.5, 1.0, 0.416], ["C", 0.6667, 0.3333, 0.416], ["C", 0.8333, 0.6667, 0.416], ["C", 0.8333, 0.1667, 0.416], ["Si", 1.0, 0.5, 0.375], ["Si", 0.1667, 0.8333, 0.375], ["Si", 0.0, 0.0, 0.375], ["Si", 0.1667, 0.3333, 0.375], ["Si", 0.3333, 0.6667, 0.375], ["Si", 0.3333, 0.1667, 0.375], ["Si", 0.5, 0.5, 0.375], ["Si", 0.6667, 0.8333, 0.375], ["Si", 0.5, 1.0, 0.375], ["Si", 0.6667, 0.3333, 0.375], ["Si", 0.8333, 0.6667, 0.375], ["Si", 0.8333, 0.1667, 0.375], ["C", 0.1667, 0.6667, 0.3614], ["C", 0.3333, 0.0, 0.3614], ["C", 0.1667, 0.1667, 0.3614], ["C", 0.3333, 0.5, 0.3614], ["C", 0.5, 0.8333, 0.3614], ["C", 0.5, 0.3333, 0.3614], ["C", 0.6667, 0.6667, 0.3614], ["C", 0.8333, 0.0, 0.3614], ["C", 0.6667, 0.1667, 0.3614], ["C", 0.8333, 0.5, 0.3614], ["C", 0.0, 0.8333, 0.3614], ["C", 0.0, 0.3333, 0.3614], ["H", 0.1667, 0.6667, 0.3382], ["H", 0.3333, 0.0, 0.3382], ["H", 0.1667, 0.1667, 0.3382], ["H", 0.3333, 0.5, 0.3382], ["H", 0.5, 0.8333, 0.3382], ["H", 0.5, 0.3333, 0.3382], ["H", 0.6667, 0.6667, 0.3382], ["H", 0.8333, 0.0, 0.3382], ["H", 0.6667, 0.1667, 0.3382], ["H", 0.8333, 0.5, 0.3382], ["H", 0.0, 0.8333, 0.3382], ["H", 0.0, 0.3333, 0.3382], ["Si", 0.9939, 0.4997, 0.0014], ["Si", 0.1625, 0.8296, 0.0003], ["Si", 0.0024, 0.0036, 0.0014], ["Si", 0.1635, 0.3326, 0.0004], ["Si", 0.3287, 0.665, 0.9996], ["Si", 0.3323, 0.1711, 0.0002], ["Si", 0.4996, 0.5032, 0.9999], ["Si", 0.6633, 0.8357, 0.9999], ["Si", 0.4927, 0.0008, 0.9987], ["Si", 0.6674, 0.3334, 0.9997], ["Si", 0.8298, 0.6728, 0.998], ["Si", 0.8334, 0.1687, 0.0], ["C", 0.1635, 0.6655, 0.0142], ["C", 0.3277, 0.0007, 0.0132], ["C", 0.167, 0.1696, 0.0146], ["C", 0.3312, 0.4997, 0.0134], ["C", 0.4955, 0.8345, 0.0127], ["C", 0.501, 0.3355, 0.0131], ["C", 0.6649, 0.6692, 0.0133], ["C", 0.833, 0.0019, 0.0133], ["C", 0.6646, 0.1653, 0.013], ["C", 0.8293, 0.5043, 0.0131], ["C", 0.9977, 0.8336, 0.0133], ["C", 0.9982, 0.3343, 0.014], ["Si", 0.1664, 0.6666, 0.0547], ["Si", 0.3322, 0.0001, 0.0542], ["Si", 0.167, 0.1672, 0.0549], ["Si", 0.333, 0.5, 0.0543], ["Si", 0.499, 0.8336, 0.054], ["Si", 0.5005, 0.3338, 0.0542], ["Si", 0.6666, 0.6669, 0.0542], ["Si", 0.8331, 0.0004, 0.0544], ["Si", 0.6662, 0.1661, 0.0541], ["Si", 0.8323, 0.5012, 0.0542], ["Si", 0.9994, 0.8329, 0.0544], ["Si", 0.9998, 0.3334, 0.0547], ["C", 0.1667, 0.5, 0.068], ["C", 0.3333, 0.8333, 0.068], ["C", 0.1667, 1.0, 0.068], ["C", 0.3333, 0.3333, 0.068], ["C", 0.5, 0.6667, 0.068], ["C", 0.5, 0.1667, 0.068], ["C", 0.6667, 0.5, 0.068], ["C", 0.8333, 0.8333, 0.068], ["C", 0.6667, 1.0, 0.068], ["C", 0.8333, 0.3333, 0.068], ["C", 0.0, 0.6667, 0.068], ["C", 0.0, 0.1667, 0.068], ["Si", 0.1667, 0.5, 0.109], ["Si", 0.3333, 0.8333, 0.109], ["Si", 0.1667, 1.0, 0.109], ["Si", 0.3333, 0.3333, 0.109], ["Si", 0.5, 0.6667, 0.109], ["Si", 0.5, 0.1667, 0.109], ["Si", 0.6667, 0.5, 0.109], ["Si", 0.8333, 0.8333, 0.109], ["Si", 0.6667, 1.0, 0.109], ["Si", 0.8333, 0.3333, 0.109], ["Si", 0.0, 0.6667, 0.109], ["Si", 0.0, 0.1667, 0.109], ["C", 0.1667, 0.6667, 0.1226], ["C", 0.3333, 0.0, 0.1226], ["C", 0.1667, 0.1667, 0.1226], ["C", 0.3333, 0.5, 0.1226], ["C", 0.5, 0.8333, 0.1226], ["C", 0.5, 0.3333, 0.1226], ["C", 0.6667, 0.6667, 0.1226], ["C", 0.8333, 0.0, 0.1226], ["C", 0.6667, 0.1667, 0.1226], ["C", 0.8333, 0.5, 0.1226], ["C", 0.0, 0.8333, 0.1226], ["C", 0.0, 0.3333, 0.1226], ["Si", 0.1667, 0.6667, 0.1634], ["Si", 0.3333, 0.0, 0.1634], ["Si", 0.1667, 0.1667, 0.1634], ["Si", 0.3333, 0.5, 0.1634], ["Si", 0.5, 0.8333, 0.1634], ["Si", 0.5, 0.3333, 0.1634], ["Si", 0.6667, 0.6667, 0.1634], ["Si", 0.8333, 0.0, 0.1634], ["Si", 0.6667, 0.1667, 0.1634], ["Si", 0.8333, 0.5, 0.1634], ["Si", 0.0, 0.8333, 0.1634], ["Si", 0.0, 0.3333, 0.1634], ["C", 1.0, 0.5, 0.1769], ["C", 0.1667, 0.8333, 0.1769], ["C", 0.0, 0.0, 0.1769], ["C", 0.1667, 0.3333, 0.1769], ["C", 0.3333, 0.6667, 0.1769], ["C", 0.3333, 0.1667, 0.1769], ["C", 0.5, 0.5, 0.1769], ["C", 0.6667, 0.8333, 0.1769], ["C", 0.5, 1.0, 0.1769], ["C", 0.6667, 0.3333, 0.1769], ["C", 0.8333, 0.6667, 0.1769], ["C", 0.8333, 0.1667, 0.1769], ["Si", 1.0, 0.5, 0.2179], ["Si", 0.1667, 0.8333, 0.2179], ["Si", 0.0, 0.0, 0.2179], ["Si", 0.1667, 0.3333, 0.2179], ["Si", 0.3333, 0.6667, 0.2179], ["Si", 0.3333, 0.1667, 0.2179], ["Si", 0.5, 0.5, 0.2179], ["Si", 0.6667, 0.8333, 0.2179], ["Si", 0.5, 1.0, 0.2179], ["Si", 0.6667, 0.3333, 0.2179], ["Si", 0.8333, 0.6667, 0.2179], ["Si", 0.8333, 0.1667, 0.2179], ["C", 0.1667, 0.6667, 0.2316], ["C", 0.3333, 0.0, 0.2316], ["C", 0.1667, 0.1667, 0.2316], ["C", 0.3333, 0.5, 0.2316], ["C", 0.5, 0.8333, 0.2316], ["C", 0.5, 0.3333, 0.2316], ["C", 0.6667, 0.6667, 0.2316], ["C", 0.8333, 0.0, 0.2316], ["C", 0.6667, 0.1667, 0.2316], ["C", 0.8333, 0.5, 0.2316], ["C", 0.0, 0.8333, 0.2316], ["C", 0.0, 0.3333, 0.2316], ["H", 0.1667, 0.6667, 0.2547], ["H", 0.3333, 0.0, 0.2547], ["H", 0.1667, 0.1667, 0.2547], ["H", 0.3333, 0.5, 0.2547], ["H", 0.5, 0.8333, 0.2547], ["H", 0.5, 0.3333, 0.2547], ["H", 0.6667, 0.6667, 0.2547], ["H", 0.8333, 0.0, 0.2547], ["H", 0.6667, 0.1667, 0.2547], ["H", 0.8333, 0.5, 0.2547], ["H", 0.0, 0.8333, 0.2547], ["H", 0.0, 0.3333, 0.2547], ["O", 0.5031, 0.0272, 0.6286], ["Hf", 0.7441, 0.2937, 0.7113], ["O", 0.2659, 0.9309, 0.8397], ["O", 0.0126, 0.7912, 0.8611], ["O", 0.5339, 0.1096, 0.7957], ["O", 0.0964, 0.5172, 0.7644], ["O", 0.5722, 0.1087, 0.8517], ["O", 0.1161, 0.7854, 0.7377], ["O", 0.8128, 0.7208, 0.7514], ["O", 0.1477, 0.8072, 0.9644], ["O", 0.6335, 0.346, 0.6816], ["O", 0.474, 0.9278, 0.7416], ["O", 0.2999, 0.0823, 0.6779], ["Hf", 0.1444, 0.6177, 0.9385], ["O", 0.3843, 0.934, 0.9009], ["Hf", 0.6208, 0.0188, 0.8866], ["O", 0.2172, 0.3831, 0.8017], ["O", 0.7497, 0.6498, 0.8983], ["Hf", 0.1844, 0.7044, 0.6594], ["O", 0.8507, 0.496, 0.7272], ["O", 0.1592, 0.3167, 0.9646], ["Nb", 0.7927, 0.3077, 0.9328], ["O", 0.8662, 0.1782, 0.7886], ["O", 0.3543, 0.8388, 0.6824], ["Hf", 0.5784, 0.2779, 0.8269], ["Hf", 0.5713, 0.4448, 0.8848], ["Hf", 0.3587, 0.4721, 0.7162], ["O", 0.9812, 0.4924, 0.9661], ["O", 0.8356, 0.1657, 0.6257], ["O", 0.6119, 0.1631, 0.9163], ["O", 0.8573, 0.8674, 0.8101], ["Hf", 0.6953, 0.7717, 0.7829], ["Hf", 0.4343, 0.6531, 0.8788], ["O", 0.4017, 0.2838, 0.8015], ["Hf", 0.5107, 0.8515, 0.705], ["O", 0.993, 0.1303, 0.6829], ["O", 0.6183, 0.0885, 0.685], ["Nb", 0.389, 0.4366, 0.823], ["O", 0.542, 0.582, 0.8549], ["Hf", 0.8154, 0.1263, 0.6658], ["O", 0.7073, 0.9, 0.7474], ["Hf", 0.8912, 0.5918, 0.8779], ["O", 0.6232, 0.9142, 0.7992], ["Hf", 0.6732, 0.7327, 0.9305], ["O", 0.0002, 0.4183, 0.9179], ["O", 0.491, 0.6447, 0.6809], ["O", 0.2552, 0.6228, 0.9019], ["Hf", 0.4481, 0.9274, 0.8202], ["O", 0.5818, 0.8197, 0.905], ["Hf", 0.4898, 0.1557, 0.6588], ["O", 0.6682, 0.335, 0.6285], ["Hf", 0.66, 0.0648, 0.7651], ["O", 0.872, 0.3334, 0.675], ["O", 0.8317, 0.6974, 0.9621], ["Hf", 0.0714, 0.3259, 0.7708], ["O", 0.3074, 0.6518, 0.9645], ["O", 0.3127, 0.7821, 0.7931], ["O", 0.5205, 0.59, 0.7983], ["O", 0.7684, 0.4347, 0.9092], ["Hf", 0.5163, 0.3158, 0.7639], ["O", 0.4706, 0.5362, 0.9115], ["O", 0.0271, 0.0793, 0.7558], ["O", 0.4448, 0.2823, 0.9134], ["Hf", 0.2487, 0.7152, 0.7547], ["Hf", 0.8723, 0.0826, 0.8285], ["O", 0.5063, 0.457, 0.7382], ["Hf", 0.3175, 0.4996, 0.6513], ["O", 0.0619, 0.5719, 0.864], ["O", 0.3174, 0.665, 0.6274], ["O", 0.3461, 0.1875, 0.6283], ["O", 0.1487, 0.2773, 0.9101], ["O", 0.5151, 0.5413, 0.6296], ["Hf", 0.889, 0.0121, 0.7214], ["O", 0.6851, 0.852, 0.6282], ["O", 0.728, 0.9728, 0.8575], ["Nb", 0.9047, 0.687, 0.7201], ["O", 0.6609, 0.8348, 0.9651], ["Hf", 0.4014, 0.082, 0.9312], ["O", 0.0025, 0.6524, 0.6806], ["O", 0.4024, 0.7951, 0.8559], ["O", 0.1736, 0.3217, 0.6283], ["O", 0.2741, 0.4646, 0.8567], ["Nb", 0.1442, 0.9888, 0.7491], ["Hf", 0.3354, 0.3548, 0.9374], ["O", 0.0251, 0.0157, 0.6293], ["O", 0.8264, 0.1674, 0.7289], ["O", 0.0572, 0.7137, 0.9117], ["O", 0.3246, 0.1383, 0.7455], ["O", 0.4701, 0.0068, 0.9642], ["Hf", 0.0682, 0.9251, 0.8268], ["O", 0.7705, 0.6475, 0.6877], ["Hf", 0.8257, 0.4955, 0.6576], ["O", 0.9441, 0.2666, 0.8506], ["O", 0.4962, 0.5072, 0.9643], ["O", 0.0188, 0.0145, 0.9659], ["O", 0.2014, 0.5379, 0.6775], ["O", 0.8264, 0.1513, 0.9087], ["Hf", 0.6753, 0.7149, 0.6583], ["O", 0.3772, 0.6627, 0.7303], ["O", 0.8767, 0.9196, 0.9211], ["O", 0.7239, 0.9066, 0.6867], ["Hf", 0.0188, 0.8571, 0.9362], ["O", 0.0632, 0.0958, 0.837], ["O", 0.618, 0.2192, 0.7455], ["Hf", 0.9729, 0.1373, 0.9342], ["O", 0.3395, 0.1907, 0.9645], ["O", 0.8492, 0.1804, 0.964], ["Hf", 0.1753, 0.146, 0.6593], ["O", 0.9944, 0.5246, 0.6291], ["O", 0.0085, 0.9154, 0.7129], ["Hf", 0.0849, 0.3963, 0.8778], ["O", 0.807, 0.6511, 0.6303], ["O", 0.1368, 0.929, 0.7866], ["O", 0.1826, 0.3439, 0.7359], ["O", 0.6818, 0.3257, 0.9644], ["O", 0.1924, 0.0115, 0.9194], ["O", 0.3084, 0.3462, 0.679], ["O", 0.6741, 0.403, 0.7933], ["Hf", 0.2197, 0.7971, 0.8745], ["O", 0.177, 0.8339, 0.6283], ["O", 0.7223, 0.4449, 0.8547], ["O", 0.4407, 0.3167, 0.8521]]}, "structure_after_r2scan": {"lattice_angstrom": [[9.228, 5.328, 0.0], [-9.228, 5.328, 0.0], [0.0, 0.0, 46.219]], "sites_fractional": [["Si", 0.0007, 0.5037, 0.5933], ["Si", 0.1692, 0.8348, 0.5937], ["Si", 0.0047, 0.0014, 0.5939], ["Si", 0.1671, 0.3293, 0.5924], ["Si", 0.332, 0.6686, 0.592], ["Si", 0.3372, 0.1703, 0.5926], ["Si", 0.5054, 0.5077, 0.5933], ["Si", 0.6725, 0.8397, 0.5932], ["Si", 0.5013, 0.0038, 0.5934], ["Si", 0.6677, 0.3326, 0.5926], ["Si", 0.8315, 0.6646, 0.594], ["Si", 0.835, 0.1675, 0.5906], ["C", 0.1668, 0.668, 0.5789], ["C", 0.3346, 0.0023, 0.5795], ["C", 0.1691, 0.1662, 0.5789], ["C", 0.3346, 0.5007, 0.5799], ["C", 0.5021, 0.8358, 0.5805], ["C", 0.5032, 0.3385, 0.5799], ["C", 0.6699, 0.6712, 0.5795], ["C", 0.8381, 0.0018, 0.579], ["C", 0.6674, 0.1675, 0.5786], ["C", 0.8333, 0.5004, 0.5796], ["C", 0.9996, 0.8318, 0.5808], ["C", 0.0034, 0.337, 0.5798], ["Si", 0.1663, 0.6668, 0.5384], ["Si", 0.3333, 0.0002, 0.5387], ["Si", 0.1668, 0.1661, 0.5384], ["Si", 0.3335, 0.4998, 0.5386], ["Si", 0.5005, 0.834, 0.5389], ["Si", 0.5006, 0.3345, 0.5387], ["Si", 0.6675, 0.6675, 0.5386], ["Si", 0.8343, 0.9997, 0.5384], ["Si", 0.6663, 0.1666, 0.5382], ["Si", 0.8333, 0.5002, 0.5387], ["Si", 0.9995, 0.8327, 0.5392], ["Si", 0.001, 0.3345, 0.5386], ["C", 0.1667, 0.5, 0.5249], ["C", 0.3333, 0.8333, 0.5249], ["C", 0.1667, 1.0, 0.5249], ["C", 0.3333, 0.3333, 0.5249], ["C", 0.5, 0.6667, 0.5249], ["C", 0.5, 0.1667, 0.5249], ["C", 0.6667, 0.5, 0.5249], ["C", 0.8333, 0.8333, 0.5249], ["C", 0.6667, 1.0, 0.5249], ["C", 0.8333, 0.3333, 0.5249], ["C", 0.0, 0.6667, 0.5249], ["C", 0.0, 0.1667, 0.5249], ["Si", 0.1667, 0.5, 0.484], ["Si", 0.3333, 0.8333, 0.484], ["Si", 0.1667, 1.0, 0.484], ["Si", 0.3333, 0.3333, 0.484], ["Si", 0.5, 0.6667, 0.484], ["Si", 0.5, 0.1667, 0.484], ["Si", 0.6667, 0.5, 0.484], ["Si", 0.8333, 0.8333, 0.484], ["Si", 0.6667, 1.0, 0.484], ["Si", 0.8333, 0.3333, 0.484], ["Si", 0.0, 0.6667, 0.484], ["Si", 0.0, 0.1667, 0.484], ["C", 0.1667, 0.6667, 0.4703], ["C", 0.3333, 0.0, 0.4703], ["C", 0.1667, 0.1667, 0.4703], ["C", 0.3333, 0.5, 0.4703], ["C", 0.5, 0.8333, 0.4703], ["C", 0.5, 0.3333, 0.4703], ["C", 0.6667, 0.6667, 0.4703], ["C", 0.8333, 0.0, 0.4703], ["C", 0.6667, 0.1667, 0.4703], ["C", 0.8333, 0.5, 0.4703], ["C", 0.0, 0.8333, 0.4703], ["C", 0.0, 0.3333, 0.4703], ["Si", 0.1667, 0.6667, 0.4295], ["Si", 0.3333, 0.0, 0.4295], ["Si", 0.1667, 0.1667, 0.4295], ["Si", 0.3333, 0.5, 0.4295], ["Si", 0.5, 0.8333, 0.4295], ["Si", 0.5, 0.3333, 0.4295], ["Si", 0.6667, 0.6667, 0.4295], ["Si", 0.8333, 0.0, 0.4295], ["Si", 0.6667, 0.1667, 0.4295], ["Si", 0.8333, 0.5, 0.4295], ["Si", 0.0, 0.8333, 0.4295], ["Si", 0.0, 0.3333, 0.4295], ["C", 1.0, 0.5, 0.416], ["C", 0.1667, 0.8333, 0.416], ["C", 0.0, 0.0, 0.416], ["C", 0.1667, 0.3333, 0.416], ["C", 0.3333, 0.6667, 0.416], ["C", 0.3333, 0.1667, 0.416], ["C", 0.5, 0.5, 0.416], ["C", 0.6667, 0.8333, 0.416], ["C", 0.5, 1.0, 0.416], ["C", 0.6667, 0.3333, 0.416], ["C", 0.8333, 0.6667, 0.416], ["C", 0.8333, 0.1667, 0.416], ["Si", 1.0, 0.5, 0.375], ["Si", 0.1667, 0.8333, 0.375], ["Si", 0.0, 0.0, 0.375], ["Si", 0.1667, 0.3333, 0.375], ["Si", 0.3333, 0.6667, 0.375], ["Si", 0.3333, 0.1667, 0.375], ["Si", 0.5, 0.5, 0.375], ["Si", 0.6667, 0.8333, 0.375], ["Si", 0.5, 1.0, 0.375], ["Si", 0.6667, 0.3333, 0.375], ["Si", 0.8333, 0.6667, 0.375], ["Si", 0.8333, 0.1667, 0.375], ["C", 0.1667, 0.6667, 0.3614], ["C", 0.3333, 0.0, 0.3614], ["C", 0.1667, 0.1667, 0.3614], ["C", 0.3333, 0.5, 0.3614], ["C", 0.5, 0.8333, 0.3614], ["C", 0.5, 0.3333, 0.3614], ["C", 0.6667, 0.6667, 0.3614], ["C", 0.8333, 0.0, 0.3614], ["C", 0.6667, 0.1667, 0.3614], ["C", 0.8333, 0.5, 0.3614], ["C", 0.0, 0.8333, 0.3614], ["C", 0.0, 0.3333, 0.3614], ["H", 0.1667, 0.6667, 0.3382], ["H", 0.3333, 0.0, 0.3382], ["H", 0.1667, 0.1667, 0.3382], ["H", 0.3333, 0.5, 0.3382], ["H", 0.5, 0.8333, 0.3382], ["H", 0.5, 0.3333, 0.3382], ["H", 0.6667, 0.6667, 0.3382], ["H", 0.8333, 0.0, 0.3382], ["H", 0.6667, 0.1667, 0.3382], ["H", 0.8333, 0.5, 0.3382], ["H", 0.0, 0.8333, 0.3382], ["H", 0.0, 0.3333, 0.3382], ["Si", 0.9943, 0.4968, 0.0013], ["Si", 0.1624, 0.8266, 0.0002], ["Si", 0.0021, 0.9997, 0.0013], ["Si", 0.1642, 0.3297, 0.0004], ["Si", 0.3287, 0.6622, 0.9996], ["Si", 0.3322, 0.1671, 0.0004], ["Si", 0.4997, 0.5001, 0.9999], ["Si", 0.6632, 0.8322, 0.9998], ["Si", 0.4928, 0.9972, 0.999], ["Si", 0.6675, 0.3298, 0.9996], ["Si", 0.8293, 0.6687, 0.9983], ["Si", 0.8336, 0.1652, 0.0001], ["C", 0.1636, 0.6629, 0.0141], ["C", 0.3278, 0.9976, 0.0133], ["C", 0.1667, 0.1663, 0.0144], ["C", 0.3316, 0.4973, 0.0133], ["C", 0.4958, 0.8316, 0.0127], ["C", 0.5013, 0.3328, 0.0129], ["C", 0.6646, 0.6662, 0.0133], ["C", 0.8329, 0.9987, 0.0132], ["C", 0.6647, 0.1624, 0.013], ["C", 0.8294, 0.5009, 0.013], ["C", 0.9978, 0.8306, 0.0133], ["C", 0.9985, 0.3316, 0.0138], ["Si", 0.1663, 0.6661, 0.0546], ["Si", 0.332, 0.9994, 0.0543], ["Si", 0.1669, 0.1667, 0.0548], ["Si", 0.333, 0.4995, 0.0543], ["Si", 0.499, 0.833, 0.0539], ["Si", 0.5006, 0.3334, 0.0542], ["Si", 0.6664, 0.6663, 0.0542], ["Si", 0.833, 0.9998, 0.0543], ["Si", 0.6662, 0.1655, 0.0541], ["Si", 0.8322, 0.5006, 0.0542], ["Si", 0.9994, 0.8324, 0.0543], ["Si", 0.9999, 0.3329, 0.0546], ["C", 0.1667, 0.5, 0.068], ["C", 0.3333, 0.8333, 0.068], ["C", 0.1667, 1.0, 0.068], ["C", 0.3333, 0.3333, 0.068], ["C", 0.5, 0.6667, 0.068], ["C", 0.5, 0.1667, 0.068], ["C", 0.6667, 0.5, 0.068], ["C", 0.8333, 0.8333, 0.068], ["C", 0.6667, 1.0, 0.068], ["C", 0.8333, 0.3333, 0.068], ["C", 0.0, 0.6667, 0.068], ["C", 0.0, 0.1667, 0.068], ["Si", 0.1667, 0.5, 0.109], ["Si", 0.3333, 0.8333, 0.109], ["Si", 0.1667, 1.0, 0.109], ["Si", 0.3333, 0.3333, 0.109], ["Si", 0.5, 0.6667, 0.109], ["Si", 0.5, 0.1667, 0.109], ["Si", 0.6667, 0.5, 0.109], ["Si", 0.8333, 0.8333, 0.109], ["Si", 0.6667, 1.0, 0.109], ["Si", 0.8333, 0.3333, 0.109], ["Si", 0.0, 0.6667, 0.109], ["Si", 0.0, 0.1667, 0.109], ["C", 0.1667, 0.6667, 0.1226], ["C", 0.3333, 0.0, 0.1226], ["C", 0.1667, 0.1667, 0.1226], ["C", 0.3333, 0.5, 0.1226], ["C", 0.5, 0.8333, 0.1226], ["C", 0.5, 0.3333, 0.1226], ["C", 0.6667, 0.6667, 0.1226], ["C", 0.8333, 0.0, 0.1226], ["C", 0.6667, 0.1667, 0.1226], ["C", 0.8333, 0.5, 0.1226], ["C", 0.0, 0.8333, 0.1226], ["C", 0.0, 0.3333, 0.1226], ["Si", 0.1667, 0.6667, 0.1634], ["Si", 0.3333, 0.0, 0.1634], ["Si", 0.1667, 0.1667, 0.1634], ["Si", 0.3333, 0.5, 0.1634], ["Si", 0.5, 0.8333, 0.1634], ["Si", 0.5, 0.3333, 0.1634], ["Si", 0.6667, 0.6667, 0.1634], ["Si", 0.8333, 0.0, 0.1634], ["Si", 0.6667, 0.1667, 0.1634], ["Si", 0.8333, 0.5, 0.1634], ["Si", 0.0, 0.8333, 0.1634], ["Si", 0.0, 0.3333, 0.1634], ["C", 1.0, 0.5, 0.1769], ["C", 0.1667, 0.8333, 0.1769], ["C", 0.0, 0.0, 0.1769], ["C", 0.1667, 0.3333, 0.1769], ["C", 0.3333, 0.6667, 0.1769], ["C", 0.3333, 0.1667, 0.1769], ["C", 0.5, 0.5, 0.1769], ["C", 0.6667, 0.8333, 0.1769], ["C", 0.5, 1.0, 0.1769], ["C", 0.6667, 0.3333, 0.1769], ["C", 0.8333, 0.6667, 0.1769], ["C", 0.8333, 0.1667, 0.1769], ["Si", 1.0, 0.5, 0.2179], ["Si", 0.1667, 0.8333, 0.2179], ["Si", 0.0, 0.0, 0.2179], ["Si", 0.1667, 0.3333, 0.2179], ["Si", 0.3333, 0.6667, 0.2179], ["Si", 0.3333, 0.1667, 0.2179], ["Si", 0.5, 0.5, 0.2179], ["Si", 0.6667, 0.8333, 0.2179], ["Si", 0.5, 1.0, 0.2179], ["Si", 0.6667, 0.3333, 0.2179], ["Si", 0.8333, 0.6667, 0.2179], ["Si", 0.8333, 0.1667, 0.2179], ["C", 0.1667, 0.6667, 0.2316], ["C", 0.3333, 0.0, 0.2316], ["C", 0.1667, 0.1667, 0.2316], ["C", 0.3333, 0.5, 0.2316], ["C", 0.5, 0.8333, 0.2316], ["C", 0.5, 0.3333, 0.2316], ["C", 0.6667, 0.6667, 0.2316], ["C", 0.8333, 0.0, 0.2316], ["C", 0.6667, 0.1667, 0.2316], ["C", 0.8333, 0.5, 0.2316], ["C", 0.0, 0.8333, 0.2316], ["C", 0.0, 0.3333, 0.2316], ["H", 0.1667, 0.6667, 0.2547], ["H", 0.3333, 0.0, 0.2547], ["H", 0.1667, 0.1667, 0.2547], ["H", 0.3333, 0.5, 0.2547], ["H", 0.5, 0.8333, 0.2547], ["H", 0.5, 0.3333, 0.2547], ["H", 0.6667, 0.6667, 0.2547], ["H", 0.8333, 0.0, 0.2547], ["H", 0.6667, 0.1667, 0.2547], ["H", 0.8333, 0.5, 0.2547], ["H", 0.0, 0.8333, 0.2547], ["H", 0.0, 0.3333, 0.2547], ["O", 0.5042, 0.0185, 0.6285], ["Hf", 0.7488, 0.2747, 0.7112], ["O", 0.2653, 0.9113, 0.8386], ["O", 0.012, 0.774, 0.8606], ["O", 0.5342, 0.089, 0.7955], ["O", 0.0992, 0.4938, 0.7634], ["O", 0.5704, 0.0891, 0.8517], ["O", 0.1152, 0.7631, 0.7375], ["O", 0.8133, 0.7005, 0.7517], ["O", 0.1474, 0.8028, 0.9643], ["O", 0.6352, 0.3282, 0.6823], ["O", 0.4785, 0.9075, 0.7416], ["O", 0.2986, 0.0709, 0.6776], ["Hf", 0.1437, 0.6063, 0.9384], ["O", 0.3767, 0.9165, 0.9012], ["Hf", 0.6197, 0.0006, 0.8869], ["O", 0.2173, 0.3583, 0.8015], ["O", 0.7507, 0.6359, 0.8992], ["Hf", 0.1834, 0.697, 0.6592], ["O", 0.8532, 0.4771, 0.7267], ["O", 0.1618, 0.3136, 0.9646], ["Nb", 0.7883, 0.293, 0.9329], ["O", 0.869, 0.1558, 0.7892], ["O", 0.3532, 0.8256, 0.6831], ["Hf", 0.5802, 0.2597, 0.8274], ["Hf", 0.5717, 0.4294, 0.8853], ["Hf", 0.3705, 0.4556, 0.7166], ["O", 0.9818, 0.4881, 0.9659], ["O", 0.8355, 0.1636, 0.6253], ["O", 0.6081, 0.1456, 0.9165], ["O", 0.8591, 0.8496, 0.81], ["Hf", 0.6967, 0.7529, 0.7829], ["Hf", 0.4337, 0.6363, 0.8788], ["O", 0.4058, 0.2635, 0.8022], ["Hf", 0.5107, 0.8335, 0.7045], ["O", 0.9923, 0.1156, 0.6826], ["O", 0.6206, 0.0703, 0.6848], ["Nb", 0.3895, 0.4171, 0.8234], ["O", 0.5415, 0.565, 0.855], ["Hf", 0.8129, 0.1058, 0.6642], ["O", 0.7145, 0.8843, 0.7477], ["Hf", 0.8908, 0.5766, 0.8779], ["O", 0.62, 0.8903, 0.7989], ["Hf", 0.6691, 0.716, 0.9317], ["O", 0.9954, 0.4028, 0.9181], ["O", 0.4912, 0.6321, 0.6811], ["O", 0.2529, 0.6032, 0.9017], ["Hf", 0.4471, 0.906, 0.8195], ["O", 0.5786, 0.8029, 0.9051], ["Hf", 0.4896, 0.1449, 0.6585], ["O", 0.6662, 0.3283, 0.6284], ["Hf", 0.6635, 0.0451, 0.7651], ["O", 0.8713, 0.3148, 0.6743], ["O", 0.829, 0.6887, 0.9623], ["Hf", 0.0741, 0.3023, 0.7701], ["O", 0.3067, 0.6468, 0.9645], ["O", 0.3112, 0.7579, 0.7928], ["O", 0.5211, 0.5691, 0.7986], ["O", 0.7623, 0.4167, 0.9085], ["Hf", 0.5181, 0.29, 0.7644], ["O", 0.4695, 0.5201, 0.9113], ["O", 0.0329, 0.0647, 0.7548], ["O", 0.4439, 0.2681, 0.9138], ["Hf", 0.2486, 0.6922, 0.7543], ["Hf", 0.8761, 0.0662, 0.8293], ["O", 0.5139, 0.4353, 0.7389], ["Hf", 0.3162, 0.4929, 0.652], ["O", 0.0604, 0.5547, 0.8642], ["O", 0.3163, 0.6576, 0.6276], ["O", 0.3472, 0.1802, 0.6283], ["O", 0.1469, 0.2641, 0.91], ["O", 0.5138, 0.5358, 0.6294], ["Hf", 0.8919, 0.9973, 0.7206], ["O", 0.6883, 0.8484, 0.6289], ["O", 0.7272, 0.956, 0.8575], ["Nb", 0.9023, 0.667, 0.7198], ["O", 0.6608, 0.8284, 0.9648], ["Hf", 0.397, 0.0677, 0.9313], ["O", 0.0001, 0.6401, 0.6805], ["O", 0.4028, 0.7793, 0.856], ["O", 0.1763, 0.317, 0.6282], ["O", 0.273, 0.4484, 0.8562], ["Nb", 0.1448, 0.9677, 0.7485], ["Hf", 0.3344, 0.3424, 0.9379], ["O", 0.023, 0.0116, 0.6291], ["O", 0.8351, 0.1547, 0.73], ["O", 0.0574, 0.7014, 0.9114], ["O", 0.327, 0.1144, 0.7454], ["O", 0.4695, 0.9993, 0.9644], ["Hf", 0.0685, 0.9073, 0.8265], ["O", 0.7647, 0.6282, 0.6878], ["Hf", 0.825, 0.4796, 0.6575], ["O", 0.9457, 0.2495, 0.851], ["O", 0.4972, 0.5018, 0.964], ["O", 0.0162, 0.0058, 0.9658], ["O", 0.1956, 0.5285, 0.677], ["O", 0.8232, 0.1357, 0.9084], ["Hf", 0.6766, 0.7023, 0.6577], ["O", 0.3813, 0.6428, 0.7305], ["O", 0.873, 0.9066, 0.9211], ["O", 0.7257, 0.8895, 0.6868], ["Hf", 0.0158, 0.8445, 0.9357], ["O", 0.0668, 0.0783, 0.8374], ["O", 0.6211, 0.1975, 0.7451], ["Hf", 0.9694, 0.1232, 0.9342], ["O", 0.3386, 0.1823, 0.9646], ["O", 0.8488, 0.1732, 0.9639], ["Hf", 0.1769, 0.1382, 0.6588], ["O", 0.9938, 0.5175, 0.6289], ["O", 0.0067, 0.8946, 0.7128], ["Hf", 0.086, 0.3806, 0.8783], ["O", 0.8073, 0.6429, 0.6303], ["O", 0.1338, 0.908, 0.786], ["O", 0.1957, 0.3276, 0.7364], ["O", 0.6819, 0.3186, 0.9642], ["O", 0.188, 0.0032, 0.9197], ["O", 0.31, 0.3369, 0.6788], ["O", 0.6782, 0.3783, 0.7933], ["Hf", 0.2188, 0.7798, 0.8738], ["O", 0.1761, 0.8287, 0.6285], ["O", 0.7228, 0.4303, 0.8546], ["O", 0.4416, 0.3003, 0.8527]]}, "definitions": "The barrier for holes is the channel's valence edge less the insulator's, and that for electrons is the insulator's conduction edge less the channel's. By our own rule, the glass's valence edge passes over one filled level for every 20 anions, which in oxides usually puts it 0.2 to 0.7 eV under the highest, and with nitrogen can put it further. Its conduction edge passes over up to as many empty levels that are spread over fewer than ten atoms.", "run_times": ["r²SCAN and HSE06 on the channel's crystal (8 atoms): 8 s on 16 vCPUs (Intel Xeon).", "melt, quench and vibrations of the glass with PET-MAD, 6 runs (110 atoms): 1,547 to 1,748 s each on 4 vCPUs (AMD EPYC).", "r²SCAN relaxation of the glass in the DFT code, 6 runs (110 atoms): 543 to 1,457 s each on 16 vCPUs (Intel Xeon).", "levels of the glass in the DFT code, once with HSE06 and twice with dielectric-dependent PBE0, 6 runs (110 atoms): 823 to 1,585 s each on 16 vCPUs (Intel Xeon).", "melt and quench of the insulator on the channel with PET-MAD, 10 runs (290 atoms): 942 to 1,781 s each on 16 vCPUs (AMD EPYC, Intel Xeon).", "r²SCAN relaxation of the stack in the DFT code, 10 runs (386 atoms): 286 to 1,109 s each on 16 vCPUs (Intel Xeon)."]}